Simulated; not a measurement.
{"formula": "Y3Al5O12", "space_group": "Ia-3d", "property": "point defect", "of": {"defect": "W on Y's site"}, "method": {"name": "HSE06 supercell at one k-point, with the atoms relaxed from where r²SCAN left them after a search in PBEsol, and corrected for its size, with r²SCAN's changes of energy in a larger supercell of 160 atoms", "program": "VASP 6.6.1, with our DFT code for the band gap and the permittivities, and pydefect 0.10.1 for the correction", "known_error": "Twelve levels of V to Ni in five semiconductors, none an oxide or halide, lay 0.2 eV too near the valence band on average and up to 0.75; those tests had no larger supercell, no relaxation in the hybrid and no 4d or 5d guest. This method failed a later check on impurities of many sorts, though it would have passed without the cases in Ge. It missed 11 of 52 measured levels, and we allowed at most a fifth. With each missed one put at a band edge, it was off by 17% of the gap on average, and a guess of mid-gap by 24%. That leaves out 54 more, which it hadn't settled or hadn't been run for. Of the 33 in hosts other than Ge it missed 2, and was off by 9%, against that guess's 24%."}, "notes": ["Where W has a partly filled d or f shell, its levels are less sure, since its starting structures and spins come from semilocal functionals, and a hybrid too can misplace such a shell.", "Each charge's spin was chosen at a k-point that splits degenerate levels, and in PBEsol unless another came close there, so a higher one may be the true one. Only the nearest neighbours are listed, so longer bonds may be left out.", "Spin–orbit coupling is left out, though it is strong in the 5d shell of W, so any level or spin that involves that shell is less sure.", "The remaining notes are on the crystal's structure and ground state.", "The gap in r²SCAN is typically 20 to 30% too narrow, by our tests."], "caution": "Some of these results are doubtful; see the notes after them.", "values": {"host_band_gap_eV": 6.31, "stable_charges": [3, 2, 1, 0, -1], "transition_levels": [{"charges": "+3/+2", "above_valence_band_eV": 1.35, "below_conduction_band_eV": 4.96}, {"charges": "+2/+1", "above_valence_band_eV": 2.85, "below_conduction_band_eV": 3.46}, {"charges": "+1/0", "above_valence_band_eV": 4.59, "below_conduction_band_eV": 1.72}, {"charges": "0/-1", "above_valence_band_eV": 5.87, "below_conduction_band_eV": 0.43}], "capture_of_a_carrier": {"charge_before": 2, "captures": "electron", "zero_phonon_line_eV": 3.46, "relaxation_energy_eV": 1.34, "mean_phonon_energy_meV": 73, "huang_rhys_factor": 18.5, "classical_barrier_to_nonradiative_capture_eV": 0.83, "emission_peak_if_radiative_eV": 2.11, "emission_width_at_300_K_eV": 0.78}}, "structure": {"cell": {"a": 12.01}, "sites": [["Y", "24c", 0.125, 0, 0.25], ["Al", "16a", 0, 0, 0], ["Al", "24d", 0.375, 0, 0.25], ["O", "96h", 0.0307, 0.0504, 0.6489]], "relaxed_in": "r²SCAN", "starting_structure": "a measured one from the Crystallography Open Database"}, "ground_state": {"method": "r²SCAN", "program": "our DFT code", "energy_above_hull_meV_per_atom": 0, "magnetic_order": "none"}, "notes_on_the_results": {"notes": ["Charges from +3 to −1 were calculated, in a supercell of 80 atoms whose images lie 10.4 Å apart. There, at one mean-value k-point, away from Γ, VASP relaxed 22 defect structures with PBEsol, and then, with r²SCAN, the best at each charge that the defect held. A relaxation stops, often at its first step in the second functional, once it is predicted to gain under 4 meV more in the first or 8 meV in the second, and that gain is counted. One that runs out of steps may have up to 50 meV left. The size correction (after Kumagai and Oba) uses a static permittivity of 11.1.", "VASP then relaxed the perfect cell and five of the defect's structures in HSE06, on the same lattice. The perfect cell's atoms moved by up to 0.01 Å, which gained 0.02 eV, and the defect's structures were given the same moves beforehand. The valence-band top is the perfect cell's highest level, moved by r²SCAN's step from its k-point to the true top. The gap of 6.31 eV is HSE06's by our DFT code on r²SCAN's structure, plus the 0.05 eV by which relaxing widened it at the cell's k-point.", "With r²SCAN, VASP also relaxed the states that are stable or nearly so in a larger supercell, of 160 atoms whose images lie 12.0 Å apart, and corrected them likewise. That changed their energies by −0.11 eV at +3, −0.07 eV at +2, −0.05 eV at +1, −0.03 eV at 0 and −0.04 eV at −1. HSE06 wasn't run in that cell, and its energies at those charges are given the same changes.", "As the Fermi level rises through the gap, the defect's charge goes from +3 to +2, then +1, then 0, then −1. (+3/+2) lies 1.35 eV above the valence-band top and 4.96 eV below the conduction-band bottom. (+2/+1) lies 2.85 eV above the valence-band top and 3.46 eV below the conduction-band bottom. (+1/0) lies 4.59 eV above the valence-band top and 1.72 eV below the conduction-band bottom. (0/−1) lies 5.87 eV above the valence-band top and 0.43 eV below the conduction-band bottom.", "Counting from the valence-band top, the study from r²SCAN's energies, in HSE06's gap of 6.26 eV on r²SCAN's structure, has (+3/+2) at 1.59 eV; (+2/+1) at 2.96 eV; (+1/0) at 4.68 eV; (0/−1) at 5.89 eV.", "At a charge of +3, it has 8 O at 2.03 to 2.19 Å, where Y had 8 O at 2.30 to 2.44 Å. At a charge of +2, with one unpaired electron and 96% of the atoms' spin on one W, it has 8 O at 2.07 to 2.24 Å, where Y had 8 O at 2.30 to 2.44 Å. At a charge of +1, with two unpaired electrons and 95% of the atoms' spin on one W, it has 8 O at 2.16 to 2.30 Å, where Y had 8 O at 2.30 to 2.44 Å. At a charge of 0, with one unpaired electron and 94% of the atoms' spin on one W, it has 8 O at 2.23 to 2.36 Å, where Y had 8 O at 2.30 to 2.44 Å. At a charge of −1, it has 8 O at 2.25 to 2.63 Å, where Y had 8 O at 2.30 to 2.44 Å.", "The defect's own relaxation in HSE06 gained 0.02 eV at +3, 0.01 eV at +2, 0.00 eV at +1, 0.01 eV at 0 and 0.01 eV at −1.", "At a charge of +2 the defect can capture an electron from the conduction-band bottom, which frees 3.46 eV. The atoms then move, by 1.6 amu^½ Å in mass-weighted distance, and give 1.34 eV to phonons, so the emission peaks at 2.11 eV. Of that relaxation, 0.43 eV is the correction for the cell's size, mostly for the ions' polarisation beyond it. The motion and its forces are only those within the cell. By the forces that set off that motion, the phonons' mean energy is 73 meV, and so the Huang–Rhys factor is 18. That makes the band 0.74 eV wide at half its height in the cold, and 0.78 eV at 300 K. The two states' parabolas cross 0.83 eV up, which is the classical barrier to capture without light. Any error in HSE06's gap passes into these energies. Stiff modes rule the phonons' mean energy, so the Huang–Rhys factor is a lower bound. This isn't the light of a transition within W's own d or f shells, which wasn't calculated. In our one test, HSE06 put the emission of C in GaN 0.6 eV too low.", "In the study in r²SCAN, the last electron at a charge of −1 is bound hardly more deeply, if at all, than one that traps itself in the perfect crystal, which gains perhaps 0.25 eV with its self-interaction avoided. So it may belong or pass to the host, and that charge may not be stable. HSE06 often makes so wide a gap too narrow, by a few tenths of an eV or, in the widest, by over 2 eV, so levels may lie further from one edge or both than is given, and one just inside the true gap may be missed.", "The functionals r²SCAN, HSE06 and DD-RSH-CAM agree that this defect can turn positive (a donor level) or negative (an acceptor level), and that it is stable at a charge of +3, +2, +1, 0 and −1. A level counts here however deep it is, and needn't dope the crystal. Of the levels that can be compared, (0/−1) differs most: r²SCAN, HSE06 and DD-RSH-CAM put it 94%, 93% and 86% of the way up their gaps, and differ by 8% of the gap. These results aren't independent: each hybrid starts from r²SCAN's structures and spins and tries no other charge, and r²SCAN takes HSE06's band edges.", "Across a series of dopants on Y's site in this crystal, r²SCAN, HSE06 and DD-RSH-CAM agree on the trend of the levels that all three give as values. Among 6 dopants, 28 pairs of those levels have the same charges and lie at least 5% of the gap apart in some functional, and all three put 28 of these pairs in the same order. That leaves out any level that one of them doesn't settle, on which they may agree less. On whether a dopant can turn positive, negative, both or neither anywhere in the gap, they agree for 5 of the 6 whose stable charges all three give."]}, "run_times": {"this_property": ["Our DFT code, r²SCAN single point (80 atoms, 3×3×3 k-mesh): 9 s on 16 vCPUs (AMD EPYC).", "Our DFT code, HSE06 single point with band energies (80 atoms, 2×2×2 k-mesh, bands at 1 k-point): 2.5 min on 32 vCPUs (AMD EPYC).", "Our DFT code, r²SCAN single point with band energies (80 atoms, 3×3×3 k-mesh, bands at 4 k-points): 14 s on 16 vCPUs (AMD EPYC).", "Our DFT code, r²SCAN DFPT Γ-point phonons, permittivity and Born charges with their ground state (80 atoms, 3×3×3 k-mesh, further k-points of its own for the field's response): 4.8 min on 16 vCPUs (AMD EPYC).", "pydefect, finite-size charge corrections, 33 runs: 1 to 4 s each on 4 vCPUs, summing to 76 s.", "Its runs, timed or not, include those on the perfect crystal, and the semilocal search for the defect's structures."]}}